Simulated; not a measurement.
{"property": "core-level binding energies and their shifts (XPS)", "surface": "bare Mo(110)", "species": "Ru(dmbd)(CO)3 (tricarbonyl(2,3-dimethylbutadiene)ruthenium), adsorbed whole. Its Ru is bonded to 1 Mo of the surface; 3 of its C are each bonded to 3 Mo of the surface; 2 of its O are each bonded to 2 Mo of the surface; 1 of its O is bonded to 1 Mo of the surface.", "structure_from": "r²SCAN+rVV10 in our DFT code relaxed it, after a search with a learned potential. It's the lowest structure found in which the adsorbate stays whole, but the search also met a lower product of a reaction. In that functional it lies at -5.60 eV from the clean slab and the free adsorbate.", "series": ["Core levels after adsorption of compounds of Ru on bare Mo(110), changing the ligands", "Core levels after adsorption of Ru(dmbd)(CO)3 on the close-packed faces of bare metals, changing the metal", "Core levels after adsorption of Ru(dmbd)(CO)3 on the metals, nitrides and oxides that meet in selective deposition, changing the surface"], "slab": "The slab was cut from the bulk crystal, with 4 atomic layers. The lowest 2 are held at the bulk's places. Here its cell has 64 Mo, Ru, 9 C, 10 H and 3 O in all, on 1.12 nm², which makes 0.89 of the added species per nm².", "definition": "A binding energy is the energy that takes one electron out of that atom's core shell, with the other electrons relaxed and the nuclei held, as in the main line of an X-ray photoelectron spectrum (XPS). It counts from the Fermi level. For a shift from a gas, the clean face's work function is added. A shift is this line less the other, so that a positive one is a higher binding energy. Its initial-state part is the change in the depth of the shell's Kohn–Sham level without a hole, and its final-state part is the rest, which is negative where the hole is better screened. Satellites, multiplets and vibrations are left out.", "method": "Plane-wave PAW DFT in VASP 6.6.1, in r²SCAN, RPBE and PBEsol, all on that one structure, with a cutoff of 450 eV, real-space projectors, Gaussian smearing of 0.15 eV, a Γ-centred 3×3 mesh, and the Coulomb kernel cut off across the vacuum. The PAW files are Mo_sv, Ru, C, H and O. Each energy is the difference of two self-consistent total energies, with and without the hole (ΔSCF). The hole is spherical and has no spin, and the rest of the core is frozen. The runs have no spin. The electron goes to the Fermi level. Our own classical correction, for a charge and its mirror image with the calculated dipole, takes out the repulsion of the hole's periodic images. Charges are Bader's, from critic2, and count the hole's own. They're only a rough guide to a shift, since a hole makes its atom's basin swell, and the border between two atoms of one element moves easily. So a species' gain of Bader electrons overstates what the hole draws from the slab, most of all where its atom is bonded to the surface. A bond here is a distance within about 0.4 Å of the sum of two covalent radii.", "scale": "The calculation gives only differences, so each functional is made to match one measured line of each element, which no shift depends on: Ru 3d5/2 at 280 eV from the Fermi level in ruthenium (as given by the X-Ray Data Booklet); O 1s at 539.9 eV in H2O gas (as given by Ozaki et al., 2016); C 1s at 290.84 eV in CH4 gas (as given by Wang and Chong, 2025); Mo 3d5/2 at 227.9 eV from the Fermi level in molybdenum (as given by the X-Ray Data Booklet).", "known_errors": "Our lab check was on faces of metals, clean and with atoms or small molecules. r²SCAN missed 19 measured shifts of the substrate's own top atoms by 0.07 eV on average, or 20% of their mean size (RPBE by 0.06 eV and PBEsol by 0.06 eV), and by 0.1 at most, and had the right sign in 15 of the 15 of 0.2 eV or more. It missed 34 binding energies by 0.20 eV on average, or 0.05% (RPBE by 0.26 eV and PBEsol by 0.27 eV), and by 0.7 at most. In a change of those from one species or surface to another it missed by 0.29 eV, or 23% of the changes' mean size. That met our own marks. It had no case like this one, with such a species on this sort of substrate, so these values' errors may be larger. A transition metal's own line in a compound is less sure: r²SCAN missed 6 measured shifts of Ti, Cr, Fe and Co between gases by 0.45 eV on average, or 18% (HSE06 by 0.30 eV). The scale of Ru is set in a metallic crystal, and carries over to other materials less well. On such scales r²SCAN's binding energies of gases were off from measurements by -0.1 to +0.1 eV for Sn, -1.2 to -0.3 eV for Ti, -1.1 to -0.3 eV for Cr, +0.3 to +0.4 eV for Fe and +0.2 to +0.9 eV for Co (at most 0.3%), and no other element was tested. A distance between such a line and another element's has that error too, and shifts between like compounds should be surer. On the molecules by which we chose the PAW files, r²SCAN's shifts differed on average from those of all-electron PySCF, whose whole core relaxes, by 0.34 eV for Ru (5%; 3 molecules; 0.07 eV in the final-state part alone), 0.03 eV for O (2%; 8 molecules; 0.05 eV in the final-state part alone), 0.05 eV for C (1%; 10 molecules; 0.03 eV in the final-state part alone) and 0.17 eV for Mo (3%; 4 molecules; 0.04 eV in the final-state part alone). In tests on Al, Cu or Ru, a line moved by 0.02 eV on average and 0.07 at most with the holes twice as far apart, at the same coverage (6 holes, in PBEsol); by 0.01 eV on average and 0.02 at most with a finer k-mesh (6 holes, in PBEsol); by 0.04 eV on average and 0.14 at most with a cutoff of 600 eV and exact projectors (6 holes, in r²SCAN). At the top of a tall species the holes' distance moved one by 0.11 eV. No thicker slab of a metal was tested. No shift of a surface species from a free molecule was checked against measurements, and such a one also has the error of the face's vacuum level. The lines are for this coverage, and include the field of the species in the other cells. In three PBEsol tests outside metals, a quarter of the coverage moved a line by 0.14 to 0.37 eV, or 14 to 27% of the species' change to the vacuum level. A line also depends on its structure: bonds 0.02 Å shorter moved one molecule's Hf 4f by 0.22 eV.", "substrate": {"about": "Its own lines are of a hole in a supercell of 64 atoms of the bulk crystal, at the slab's calculated lattice. The scales' crystals have lattices of their own, so even a pure metal's line can differ a little from the one that sets its scale.", "binding_energy_eV": {"Mo 3d5/2": {"r²SCAN": 227.9, "RPBE": 227.9, "PBEsol": 227.9}}, "clean_face's_work_function_eV": {"r²SCAN": 4.63, "RPBE": 4.45, "PBEsol": 4.74}, "work_function_with_the_species_in_r²SCAN_eV": 3.95}, "lines": [{"line": "Ru 3d5/2", "atom": "Ru1", "which_is": "Ru in Ru(dmbd)(CO)3, bonded to 7 C, and to Mo of the surface", "atoms_like_it_with_itself": 1, "bond_lengths_ang": {"C": "1.99 to 2.23", "surface Mo": [2.74]}, "height_over_the_clean_face's_outermost_heavy_atom_ang": 2.3, "binding_energy_eV": {"r²SCAN": 280.68, "RPBE": 280.65, "PBEsol": 280.58}, "shifts": [{"from": "free Ru(dmbd)(CO)3's Ru bonded to 7 C", "eV": {"r²SCAN": -2.09, "RPBE": -2.11, "PBEsol": -1.9}, "initial-state_part_in_r²SCAN_eV": 0.42, "final-state_part_in_r²SCAN_eV": -2.51}], "in_r²SCAN": {"bader_charge_without_and_with_the_hole_e": [0.6, 0.22], "species'_gain_of_bader_electrons_with_the_hole": 0.93, "correction_for_the_hole's_images_already_included_eV": 0.0}}, {"line": "O 1s", "atom": "O2", "which_is": "O in Ru(dmbd)(CO)3, bonded to C, and to 2 Mo of the surface", "atoms_like_it_with_itself": 2, "bond_lengths_ang": {"C": [1.34], "surface Mo": [2.15, 2.29]}, "height_over_the_clean_face's_outermost_heavy_atom_ang": 1.8, "binding_energy_eV": {"r²SCAN": 531.32, "RPBE": 531.36, "PBEsol": 531.54}, "shifts": [{"from": "free Ru(dmbd)(CO)3's O bonded to C", "eV": {"r²SCAN": -3.21, "RPBE": -3.17, "PBEsol": -2.89}, "initial-state_part_in_r²SCAN_eV": -0.15, "final-state_part_in_r²SCAN_eV": -3.06}], "in_r²SCAN": {"bader_charge_without_and_with_the_hole_e": [-1.17, -0.77], "species'_gain_of_bader_electrons_with_the_hole": 0.8, "correction_for_the_hole's_images_already_included_eV": 0.0}}, {"line": "C 1s", "atom": "C3", "which_is": "C in Ru(dmbd)(CO)3, bonded to O and Ru, and to 3 Mo of the surface", "atoms_like_it_with_itself": 3, "bond_lengths_ang": {"O": [1.34], "Ru": [2.01], "surface Mo": [2.17, 2.21, 2.3]}, "height_over_the_clean_face's_outermost_heavy_atom_ang": 1.4, "binding_energy_eV": {"r²SCAN": 284.7, "RPBE": 284.77, "PBEsol": 284.98}, "shifts": [{"from": "free Ru(dmbd)(CO)3's C bonded to O and Ru", "eV": {"r²SCAN": -3.68, "RPBE": -3.48, "PBEsol": -3.28}, "initial-state_part_in_r²SCAN_eV": -0.2, "final-state_part_in_r²SCAN_eV": -3.48}], "in_r²SCAN": {"bader_charge_without_and_with_the_hole_e": [-0.09, -0.64], "species'_gain_of_bader_electrons_with_the_hole": 1.03, "range_of_the_like_atoms'_initial-state_shifts_from_this_one_eV": [-0.05, 0.11], "correction_for_the_hole's_images_already_included_eV": 0.0}}, {"line": "O 1s", "atom": "O4", "which_is": "O in Ru(dmbd)(CO)3, bonded to C, and to Mo of the surface", "atoms_like_it_with_itself": 1, "bond_lengths_ang": {"C": [1.27], "surface Mo": [2.15]}, "height_over_the_clean_face's_outermost_heavy_atom_ang": 2.2, "binding_energy_eV": {"r²SCAN": 530.75, "RPBE": 530.77, "PBEsol": 530.93}, "shifts": [{"from": "free Ru(dmbd)(CO)3's O bonded to C", "eV": {"r²SCAN": -3.79, "RPBE": -3.77, "PBEsol": -3.51}, "initial-state_part_in_r²SCAN_eV": -0.68, "final-state_part_in_r²SCAN_eV": -3.11}], "in_r²SCAN": {"bader_charge_without_and_with_the_hole_e": [-1.17, -0.78], "species'_gain_of_bader_electrons_with_the_hole": 0.85, "correction_for_the_hole's_images_already_included_eV": 0.0}}, {"line": "C 1s", "atom": "C5", "which_is": "C in Ru(dmbd)(CO)3, bonded to 2 H, C and Ru", "atoms_like_it_with_itself": 2, "bond_lengths_ang": {"H": [1.08, 1.08], "C": [1.42], "Ru": [2.21]}, "height_over_the_clean_face's_outermost_heavy_atom_ang": 3.8, "binding_energy_eV": {"r²SCAN": 283.68, "RPBE": 283.75, "PBEsol": 283.82}, "shifts": [{"from": "free Ru(dmbd)(CO)3's C bonded to 2 H, C and Ru", "eV": {"r²SCAN": -1.51, "RPBE": -1.57, "PBEsol": -1.4}, "initial-state_part_in_r²SCAN_eV": 0.55, "final-state_part_in_r²SCAN_eV": -2.06}], "in_r²SCAN": {"bader_charge_without_and_with_the_hole_e": [-0.12, -1.19], "species'_gain_of_bader_electrons_with_the_hole": 0.81, "range_of_the_like_atoms'_initial-state_shifts_from_this_one_eV": [0.0, 0.08], "correction_for_the_hole's_images_already_included_eV": -0.03}}, {"line": "C 1s", "atom": "C6", "which_is": "C in Ru(dmbd)(CO)3, bonded to 3 C and Ru", "atoms_like_it_with_itself": 2, "bond_lengths_ang": {"C": [1.42, 1.44, 1.5], "Ru": [2.22]}, "height_over_the_clean_face's_outermost_heavy_atom_ang": 4.3, "doubt": "The hole draws much of an electron from the slab, although it lies over 4 Å above the surface. That state may be weak in a spectrum, whose main line would then lie higher.", "binding_energy_eV": {"r²SCAN": 284.92, "RPBE": 284.92, "PBEsol": 285.04}, "shifts": [{"from": "free Ru(dmbd)(CO)3's C bonded to 3 C and Ru", "eV": {"r²SCAN": -1.46, "RPBE": -1.53, "PBEsol": -1.36}, "initial-state_part_in_r²SCAN_eV": 0.49, "final-state_part_in_r²SCAN_eV": -1.95}], "in_r²SCAN": {"bader_charge_without_and_with_the_hole_e": [-0.14, -1.2], "species'_gain_of_bader_electrons_with_the_hole": 0.82, "correction_for_the_hole's_images_already_included_eV": -0.04}}, {"line": "C 1s", "atom": "C7", "which_is": "C in Ru(dmbd)(CO)3, bonded to 3 H and C", "atoms_like_it_with_itself": 2, "bond_lengths_ang": {"H": [1.09, 1.09, 1.09], "C": [1.5]}, "height_over_the_clean_face's_outermost_heavy_atom_ang": 4.6, "doubt": "The hole draws much of an electron from the slab, although it lies over 4 Å above the surface. That state may be weak in a spectrum, whose main line would then lie higher.", "binding_energy_eV": {"r²SCAN": 285.08, "RPBE": 285.12, "PBEsol": 285.06}, "shifts": [{"from": "free Ru(dmbd)(CO)3's C bonded to 3 H and C", "eV": {"r²SCAN": -1.21, "RPBE": -1.26, "PBEsol": -1.12}, "initial-state_part_in_r²SCAN_eV": 0.29, "final-state_part_in_r²SCAN_eV": -1.5}], "in_r²SCAN": {"bader_charge_without_and_with_the_hole_e": [0.0, -1.11], "species'_gain_of_bader_electrons_with_the_hole": 0.69, "correction_for_the_hole's_images_already_included_eV": -0.15}}, {"line": "Mo 3d5/2", "atom": "Mo8", "which_is": "surface Mo bonded to 10 Mo, and to 2 C and Ru of the species", "atoms_like_it_with_itself": 1, "bond_lengths_ang": {"Mo": "2.63 to 3.21", "species C": [2.17, 2.2], "species Ru": [2.74]}, "height_over_the_clean_face's_outermost_heavy_atom_ang": -0.1, "binding_energy_eV": {"r²SCAN": 227.45, "RPBE": 227.47, "PBEsol": 227.46}, "shifts": [{"from": "the substrate's own line", "eV": {"r²SCAN": -0.44, "RPBE": -0.42, "PBEsol": -0.43}, "initial-state_part_in_r²SCAN_eV": -0.41, "final-state_part_in_r²SCAN_eV": -0.03}], "in_r²SCAN": {"bader_charge_without_and_with_the_hole_e": [0.33, -0.14], "correction_for_the_hole's_images_already_included_eV": 0.0}}, {"line": "Mo 3d5/2", "atom": "Mo9", "which_is": "surface Mo bonded to 10 Mo, and to 2 C of the species", "atoms_like_it_with_itself": 2, "bond_lengths_ang": {"Mo": "2.73 to 3.26", "species C": [2.17, 2.3]}, "height_over_the_clean_face's_outermost_heavy_atom_ang": 0.2, "binding_energy_eV": {"r²SCAN": 227.93, "RPBE": 227.9, "PBEsol": 227.9}, "shifts": [{"from": "the substrate's own line", "eV": {"r²SCAN": 0.03, "RPBE": 0.0, "PBEsol": 0.0}, "initial-state_part_in_r²SCAN_eV": 0.17, "final-state_part_in_r²SCAN_eV": -0.14}], "in_r²SCAN": {"bader_charge_without_and_with_the_hole_e": [0.49, 0.03], "correction_for_the_hole's_images_already_included_eV": 0.0}}, {"line": "Mo 3d5/2", "atom": "Mo10", "which_is": "surface Mo bonded to 10 Mo, and to O and C of the species", "atoms_like_it_with_itself": 3, "bond_lengths_ang": {"Mo": "2.65 to 3.21", "species O": [2.16], "species C": [2.21]}, "height_over_the_clean_face's_outermost_heavy_atom_ang": 0.0, "binding_energy_eV": {"r²SCAN": 227.85, "RPBE": 227.84, "PBEsol": 227.84}, "shifts": [{"from": "the substrate's own line", "eV": {"r²SCAN": -0.04, "RPBE": -0.06, "PBEsol": -0.06}, "initial-state_part_in_r²SCAN_eV": 0.05, "final-state_part_in_r²SCAN_eV": -0.09}], "in_r²SCAN": {"bader_charge_without_and_with_the_hole_e": [0.3, -0.15], "range_of_the_like_atoms'_initial-state_shifts_from_this_one_eV": [-0.03, 0.05], "correction_for_the_hole's_images_already_included_eV": 0.0}}, {"line": "Mo 3d5/2", "atom": "Mo11", "which_is": "surface Mo bonded to 10 Mo, and to O of the species", "atoms_like_it_with_itself": 2, "bond_lengths_ang": {"Mo": "2.66 to 3.23", "species O": [2.29]}, "height_over_the_clean_face's_outermost_heavy_atom_ang": 0.1, "binding_energy_eV": {"r²SCAN": 227.85, "RPBE": 227.83, "PBEsol": 227.85}, "shifts": [{"from": "the substrate's own line", "eV": {"r²SCAN": -0.04, "RPBE": -0.06, "PBEsol": -0.05}, "initial-state_part_in_r²SCAN_eV": 0.1, "final-state_part_in_r²SCAN_eV": -0.14}], "in_r²SCAN": {"bader_charge_without_and_with_the_hole_e": [0.2, -0.22], "correction_for_the_hole's_images_already_included_eV": 0.0}}], "agreement_of_the_functionals": {"shifts_whose_sign_they_agree_on": 8, "shifts_whose_sign_they_disagree_on": 0, "other_shifts_within_0.1_eV_of_zero_in_one_or_more": 3, "their_mean_span": "0.16 eV, or 10% of the shifts' mean size"}, "clean_face's_top_atoms'_binding_energies_in_r²SCAN_eV": ["Mo bonded to 10 Mo, 0.0 Å deep: 227.71", "Mo bonded to 14 Mo, 2.1 Å deep: 228.03"], "structure": {"about": "In Å, with z along the outward normal. The atoms with lines are numbered, and the rest of the species and the slab's nearest atoms follow.", "cell_ang": [[10.891, 0.0, 0.0], [-3.63, 10.268, 0.0], [0.0, 0.0, 23.0]], "atoms": ["Ru1 0.00 0.00 0.00", "O2 2.92 0.74 -0.56", "C3 -0.12 -1.78 -0.92", "O4 -2.49 1.77 -0.14", "C5 1.34 -0.91 1.50", "C6 0.00 -0.97 1.99", "C7 -0.67 -2.27 2.31", "Mo8 1.04 -0.73 -2.43", "Mo9 -1.77 -0.69 -2.10", "Mo10 -0.91 -3.28 -2.34", "Mo11 3.73 -0.64 -2.20", "C 0.03 1.44 1.70", "C -0.68 0.28 2.10", "C -2.11 0.36 2.55", "H -0.54 2.36 1.59", "H 1.08 1.57 1.94", "H -2.55 1.31 2.27", "H -2.73 -0.44 2.13", "H -2.15 0.26 3.64", "H -1.70 -2.31 1.98", "H -0.66 -2.42 3.40", "H -0.13 -3.10 1.86", "H 1.81 -1.85 1.23", "H 2.02 -0.14 1.81", "C -1.70 0.92 -0.65", "O 0.32 -3.01 -0.59", "C 1.63 0.72 -0.88", "Mo 2.77 1.95 -2.33", "Mo -2.74 1.96 -2.27", "Mo 1.87 -3.29 -2.21", "Mo 0.09 1.90 -2.15", "Mo 0.01 -1.98 -4.50", "Mo 1.88 0.65 -4.50", "Mo -3.56 -3.22 -2.35", "Mo -1.79 -4.55 -4.50", "Mo 4.51 -3.18 -2.30", "Mo 6.41 -0.66 -2.34", "Mo 0.04 -5.81 -2.36", "Mo 4.59 0.62 -4.45", "Mo 2.79 -1.97 -4.46", "Mo -0.86 0.61 -4.41", "Mo -2.68 -1.97 -4.48", "Mo 0.95 -4.53 -4.45", "Mo -2.68 -5.80 -2.38", "Mo 5.51 1.91 -2.36", "Mo 5.47 -1.95 -4.45", "Mo -3.56 0.58 -4.46"]}, "run_times": ["the ground state of a slab in VASP, in PBEsol and then RPBE and then r²SCAN (87 atoms): 3,316 s on 16 vCPUs (AMD EPYC).", "a core hole of a slab in VASP, in PBEsol and then RPBE and then r²SCAN, 11 runs (87 atoms): 2,022 to 4,429 s each on 16 vCPUs (AMD EPYC, Intel Xeon)."]}